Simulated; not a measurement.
{"formula": "CeMo2O8", "space_group": "P-3m1", "property": "effective masses", "method": {"name": "r²SCAN+rVV10 without spin–orbit coupling or phonons, as the bare bands' conductivity masses, averaged over each edge's carriers at 300 K", "program": "The DFT code and BoltzTraP2 26.3.1"}, "notes": ["A carrier's mass is the harmonic mean over directions.", "The distance to the next band is the least at one k-point, among the states within 0.1 eV of the edge.", "Values are capped at 50 mₑ. A heavier mass is only rough, and the interpolation's noise can make it far too light.", "Coordinates of k are in the reciprocal axes of the conventional cell.", "The remaining notes are on the crystal's structure and ground state.", "The gap in r²SCAN+rVV10 is typically 20 to 30% too narrow, by our tests."], "caution": "Some of these results are doubtful; see the notes after them.", "values": {"electron_mass_mₑ": "over 50", "electron_masses_by_direction_mₑ": {"in the ab plane": "over 50", "along c": "over 50"}, "electron_density_of_states_mass_mₑ": 46, "effective_density_of_conduction_states_at_300_K_per_cm3": 7.8e+21, "conduction_bottom_at": "H", "distance_to_the_next_conduction_band_eV": 0.06, "hole_mass_mₑ": 3.6, "hole_masses_by_direction_mₑ": {"in the ab plane": 3.3, "along c": 4.7}, "hole_density_of_states_mass_mₑ": 11, "effective_density_of_valence_states_at_300_K_per_cm3": 9.4e+20, "valence_top_at": "Γ", "distance_to_the_next_valence_band_eV": 0.0}, "structure": {"cell": {"a": 6.279, "c": 4.84}, "sites": [["Ce", "1a", 0, 0, 0], ["Mo", "2d", "1/3", "2/3", 0.3449], ["O", "2d", "1/3", "2/3", 0.6972], ["O", "6i", 0.1754, 0.8246, 0.2415]], "relaxed_in": "r²SCAN+rVV10", "starting_structure": "a calculated one from the Alexandria database"}, "ground_state": {"method": "r²SCAN+rVV10", "program": "dft", "energy_above_hull_meV_per_atom": 52, "magnetic_order": "none"}, "notes_on_the_results": {"notes": ["Electrons, whose edge lies at H: 770 mₑ in the ab plane and 100 along c, with a harmonic mean of 250. Their density-of-states mass, with all bands and valleys, is 46.0 mₑ. At the edge's own wavevector, the next band lies 0.20 eV higher. Among the states within 0.1 eV of the edge, that vertical distance falls to about 0.06 eV.", "Two bands meet at the valence top, to within 5 meV.", "HSE06 puts the conduction bottom at A, so the electrons' masses may differ from these.", "HSE06 puts the valence top near k = (0, 0.33, 0.4), so the holes' masses may differ from these.", "With spin–orbit coupling the conduction bottom is at A, so the electrons' masses may differ from these.", "The conduction band may be cerium's 4f, which r²SCAN misplaces.", "The remaining notes are on the crystal's structure and ground state.", "The crystal's relaxation moved far from the starting structure."], "on_the_method": {"known_error": "We have no test on bands as narrow as its electrons' and holes', whose masses depend strongly on the functional, and whose real carriers often hop as small polarons."}}, "run_times": {"this_property": ["r²SCAN+rVV10 single point with band energies, 2 runs (11 atoms, 80 k-points): 7 s (bands at 1 k-point) and 19 s (bands at 53 k-points) on 4 vCPUs (Intel Xeon).", "r²SCAN+rVV10 single point with band energies, 4 runs (11 atoms, 80 k-points): from 7 s (bands at 82 k-points) to 18 s (bands at 320 k-points) on 16 vCPUs (Intel Xeon), summing to 45 s.", "BoltzTraP2, band interpolation and Boltzmann transport (11 atoms, 12 bands, 380 irreducible k-points): 9 s on 4 vCPUs (AMD EPYC).", "Together these used 14 vCPU-minutes."]}}